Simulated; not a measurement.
{"formula": "Cs2Ba3(P2O7)2", "space_group": "P2_12_12_1", "property": "relaxed structure and ground state", "method": {"name": "B3LYP", "program": "dft", "in_general": "The crystal is relaxed with density functional theory in a plane-wave PAW code, using B3LYP, a hybrid functional that was fitted to molecules, with a fifth of exact exchange, with spin. DFT starts from a learned potential's guess (PET-MAD or PET-OMat) where that lies near the starting structure, and from the starting structure too where the guess goes far. A few collinear magnetic orders are tried wherever a moment survives, and the relaxation keeps the starting symmetry unless such an order lowers it. All this is at 0 K, for perfectly ordered crystals, without zero-point energy, spin–orbit coupling, a Hubbard U or long-range dispersion forces. Here r²SCAN relaxes each crystal first and searches its magnetic orders. B3LYP then relaxes it again on a coarser k-mesh, and its energy is corrected to the usual mesh by the change that r²SCAN shows between the two. In HSE06, where we tested it, that leaves an error of about 2 meV per atom in an insulator, and up to 20 in a metal. Where both functionals give a crystal no moments and a gap of over 0.15 eV, and r²SCAN shows that the coarser mesh displaces its structure, that is corrected in the same way."}, "values": {"volume_Å3_per_atom": 18.58, "density_g_per_cm3": 3.98, "formation_energy_eV_per_atom": -2.814, "band_gap_eV": 6.63, "least_direct_gap_eV": 6.63, "magnetic_order": "none"}, "structure": {"cell": {"a": 9.087, "b": 9.914, "c": 18.978}, "sites": [["Cs", "4a", 0.0827, 0.1936, 0.1265], ["Cs", "4a", 0.2323, 0.663, 0.8254], ["Ba", "4a", 0.0685, 0.0357, 0.5055], ["Ba", "4a", 0.0838, 0.1556, 0.8849], ["Ba", "4a", 0.2505, 0.6719, 0.1619], ["P", "4a", 0.0152, 0.8712, 0.011], ["P", "4a", 0.1058, 0.9579, 0.7159], ["P", "4a", 0.1188, 0.9556, 0.2948], ["P", "4a", 0.218, 0.5839, 0.4952], ["O", "4a", 0.0006, 0.4875, 0.7236], ["O", "4a", 0.039, 0.3, 0.5552], ["O", "4a", 0.0355, 0.4926, 0.2277], ["O", "4a", 0.0444, 0.7706, 0.0697], ["O", "4a", 0.0857, 0.8183, 0.6851], ["O", "4a", 0.113, 0.069, 0.6606], ["O", "4a", 0.1186, 0.7047, 0.5068], ["O", "4a", 0.1206, 0.4633, 0.4591], ["O", "4a", 0.1508, 0.9851, 0.3723], ["O", "4a", 0.139, 0.971, -0.0025], ["O", "4a", 0.1634, 0.3934, 0.9398], ["O", "4a", 0.1689, 0.8126, 0.2771], ["O", "4a", 0.2171, 0.4719, 0.063], ["O", "4a", 0.2281, 0.0559, 0.2504]], "relaxed_in": "B3LYP", "starting_structure": "a measured one from the Crystallography Open Database", "before_relaxation": {"space_group": "P2_12_12_1", "cell": {"a": 9.017, "b": 9.606, "c": 18.689}, "sites": [["Cs", "4a", 0.0827, 0.1917, 0.1283], ["Cs", "4a", 0.2325, 0.6683, 0.8304], ["Ba", "4a", 0.0671, 0.0263, 0.5092], ["Ba", "4a", 0.0837, 0.147, 0.8845], ["Ba", "4a", 0.2485, 0.6662, 0.163], ["P", "4a", 0.0193, 0.8733, 0.0101], ["P", "4a", 0.1033, 0.9589, 0.7141], ["P", "4a", 0.1192, 0.9559, 0.2944], ["P", "4a", 0.2122, 0.5924, 0.4945], ["O", "4a", 0.0076, 0.4829, 0.7265], ["O", "4a", 0.0327, 0.3072, 0.5587], ["O", "4a", 0.0329, 0.4915, 0.2318], ["O", "4a", 0.0467, 0.7639, 0.0676], ["O", "4a", 0.0872, 0.817, 0.68], ["O", "4a", 0.1141, 0.0754, 0.6603], ["O", "4a", 0.1149, 0.7193, 0.5041], ["O", "4a", 0.1158, 0.4661, 0.4591], ["O", "4a", 0.1437, 0.9924, 0.3729], ["O", "4a", 0.1456, 0.9754, 0.0007], ["O", "4a", 0.1679, 0.3882, 0.9384], ["O", "4a", 0.1747, 0.8087, 0.2803], ["O", "4a", 0.225, 0.4612, 0.0643], ["O", "4a", 0.2344, 0.0559, 0.2519]]}}, "measured": ["The calculation began from the structure of COD 7037898 (Li et al., Dalton Transactions, 2016, doi:10.1039/c5dt05026j)."], "notes_on_the_results": {"notes": ["Relaxed Cs₂Ba₃(P₂O₇)₂: space group P2_12_12_1, 92 atoms in the primitive cell, 18.58 Å³ per atom, 3.98 g/cm³", "Neighbours: Cs1 has 11 O at 3.02 to 3.68 Å [1 more O at 3.85 Å]. Cs2 has 10 O at 3.13 to 3.75 Å [1 more O at 3.96 Å]. Ba1 has 8 O at 2.66 to 3.31 Å. Ba2 has 7 O at 2.60 to 3.06 Å [2 more O at 3.70 to 3.72 Å]. Ba3 has 7 O at 2.70 to 3.00 Å [distorted BaO₇ pentagonal bipyramid]. P1, P2, P3 and P4 have 4 O at 1.51 to 1.65 Å. O1, O2, O4, O6, O10, O11 and O13 have 1 P at 1.52 to 1.53 Å, 2 Ba at 2.66 to 3.00 Å and 1 Cs at 3.25 to 3.61 Å. O3 has 1 P at 1.51 Å, 1 Ba at 2.92 Å and 3 Cs (1 at 3.20, 1 at 3.56 and 1 at 3.58 Å). O5 has 1 P at 1.51 Å, 1 Ba at 2.60 Å and 2 Cs at 3.21 and 3.35 Å. O7 has 1 P at 1.52 Å, 2 Ba at 2.80 and 3.31 Å and 2 Cs at 3.12 and 3.68 Å. O8 and O14 have 2 P at 1.64 to 1.65 Å (132 to 135° apart) and 2 Cs at 3.02 to 3.36 Å. O9 has 1 P at 1.53 Å, 2 Ba at 2.68 and 2.80 Å and 2 Cs at 3.59 and 3.75 Å. O12 has 1 P at 1.53 Å, 2 Ba at 2.70 and 3.06 Å and 1 Cs at 3.16 Å. The shortest Ba–P distance is 3.38 Å and Cs–P 3.51 Å.", "Formation energy: −2.814 eV per atom, from bcc Cs (space group Im-3m), bcc Ba (space group Im-3m), black P (space group Cmce; measured enthalpies usually start from red P or else from white P, which lies higher) and O₂ molecules.", "Magnetism: no moments.", "r²SCAN had relaxed the crystal to 17.77 Å³ per atom.", "Band gap (B3LYP): 6.63 eV, direct, at Γ. On this structure r²SCAN's gap is 5.29 eV, and direct."]}, "run_times": {"this_calculation": ["The learned potential PET-MAD, first guess at the structure, which DFT may not use (92 atoms): 31 s on 4 vCPUs (AMD EPYC).", "r²SCAN single point, 4 runs (92 atoms): from 45 s (8 k-points, spin-polarised) to 3.0 min (24 k-points) on 16 vCPUs, summing to 6.0 min.", "r²SCAN relaxation (92 atoms, 8 k-points, 6 steps): 53 s on 16 vCPUs (AMD EPYC).", "B3LYP relaxation (92 atoms, 4 k-points, 8 steps): 11 min on 32 vCPUs (Intel Xeon).", "r²SCAN single point with band energies, 2 runs (92 atoms, 8 k-points): 43 s (bands at 4 k-points) and 1.9 min (bands at 33 k-points) on 16 vCPUs.", "B3LYP single point (92 atoms, 4 k-points): 2.2 min on 32 vCPUs (Intel Xeon).", "Together these used 9.6 vCPU-hours."]}}